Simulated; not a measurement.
{"formula": "C20H8NiS12", "space_group": "P-1", "property": "band gap", "method": {"name": "HSE06, without phonons or spin–orbit coupling, but for the values that name the coupling", "program": "dft", "known_error": ""}, "notes": ["The change that spin–orbit coupling makes to the gap is from HSE06 made self-consistent with it.", "Coordinates of k are in the reciprocal axes of the conventional cell."], "caution": "Some of these results are doubtful; see the notes after them.", "structure": {"cell": {"a": 6.584, "b": 7.155, "c": 12.739, "alpha": 88.09, "beta": 94.53, "gamma": 72.43}, "sites": [["Ni", "1a", 0, 0, 0], ["C", "2i", 0.0184, 0.8643, 0.7775], ["C", "2i", 0.21, 0.9052, 0.7969], ["C", "2i", 0.2038, 0.7991, 0.6051], ["C", "2i", 0.1901, 0.5855, 0.2148], ["C", "2i", 0.2517, 0.754, 0.5051], ["C", "2i", 0.2439, 0.6467, 0.3128], ["C", "2i", 0.4175, 0.3418, 0.7437], ["C", "2i", 0.4716, 0.4033, 0.8412], ["C", "2i", 0.3335, 0.5604, 0.1383], ["C", "2i", 0.5595, 0.3179, 0.6663], ["H", "2i", 0.0382, 0.5579, 0.1977], ["H", "2i", 0.2681, 0.3095, 0.7279], ["H", "2i", 0.3617, 0.4196, 0.9016], ["H", "2i", 0.2908, 0.5128, 0.0622], ["S", "2i", -0.0341, 0.7888, 0.6528], ["S", "2i", 0.1539, 0.1117, 0.1273], ["S", "2i", 0.0769, 0.6864, 0.415], ["S", "2i", 0.2738, -0.0146, 0.9158], ["S", "2i", 0.3762, 0.8698, 0.6953], ["S", "2i", 0.5072, 0.2423, 0.541]], "relaxed_in": "r²SCAN+rVV10", "starting_structure": "a measured one from the Crystallography Open Database"}, "values": {"band_gap_eV": 0.12, "gap_type": "indirect, but nearly direct", "valence_top_at": "Γ", "conduction_bottom_at": "zone-boundary point k = (0.5, 0.5, −0.5)", "least_direct_gap_eV": 0.14, "least_direct_gap_at": "zone-boundary point k = (0.5, 0.5, −0.5)", "band_gap_with_spin_orbit_eV": 0.12, "least_direct_gap_with_spin_orbit_eV": 0.14}, "ground_state": {"method": "r²SCAN+rVV10", "program": "dft", "energy_above_hull_meV_per_atom": 231, "band_gap_eV": 0.0, "magnetic_order": "none"}, "notes_on_the_results": {"notes": ["In so narrow a gap the coupling may have inverted the bands, which this calculation doesn't check.", "The remaining notes are on the crystal's structure and ground state.", "The crystal's relaxation moved far from the starting structure.", "The ground state's bands, in r²SCAN+rVV10, touch or overlap only slightly, and that functional can close a real gap."]}, "run_times": {"this_property": ["HSE06 single point with band energies, 6 runs (41 atoms): from 39 s to 54 s (both of those: 18 k-points, bands at 7 k-points) on 32 vCPUs (Intel Xeon), summing to 4.9 min.", "HSE06 single point with band energies, 2 runs (41 atoms, 8 k-points): 18 s (bands at 7 k-points) and 54 s (bands at 10 k-points) on 16 vCPUs.", "HSE06 single point, 2 runs (41 atoms): 29 s (18 k-points) and 39 s (24 k-points) on 32 vCPUs (Intel Xeon).", "HSE06 single point (41 atoms, 8 k-points): 12 s on 16 vCPUs (AMD EPYC).", "r²SCAN+SOC single point with band energies (41 atoms, 48 k-points, with a search for the band edges over many further k-points): 66 s on 16 vCPUs (AMD EPYC).", "HSE06+SOC single point with band energies, 3 runs (41 atoms, 18 k-points): from 8.2 min to 15 min (both of those: bands at 7 k-points) on 16 vCPUs (Intel Xeon), summing to 32 min.", "r²SCAN single point, 2 runs (41 atoms): 4 s (18 k-points) and 51 s (168 k-points) on 16 vCPUs.", "r²SCAN single point with band energies, 2 runs (41 atoms, 90 k-points): 28 s (bands at 197 k-points) and 65 s (bands at 74 k-points) on 16 vCPUs.", "Together these used 13 vCPU-hours."]}}